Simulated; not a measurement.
{"film": "amorphous SiO₂ of ordinary density, built by bond switching", "guest": "Co", "charge": "+1", "method": "Plane-wave PAW DFT in our DFT code, at Γ, in fixed periodic cells with one added atom of the guest. Many starts were proposed by a learned potential, and r²SCAN found every structure here, with a cutoff of 330 eV, coarse grids and a held total spin. Energies are single points at those structures, with a free spin and the program's search for lower electronic states, in r²SCAN, r²SCAN+rVV10 and PBEsol at 570 eV, and in HSE06 and DD-PBE0 at 510 eV. (The cutoffs are smooth, and the program's warnings quote their upper ends, 10% higher.) Another method may prefer another site, spin or path than r²SCAN's. DD-PBE0 is PBE0 with 1/ε∞ of exact exchange, here 0.47. A full shell with a wide gap was tested for a magnetic state only in r²SCAN. There is no spin–orbit coupling, and no thermal or zero-point term. A cell's highest filled and lowest empty Kohn–Sham levels are given where they lie at the guest, shifted for its images, which can put them outside the gap.", "cells": "The film is modelled by 5 periodic cells, with no surface, which were chosen from 12 for a low energy and a wide gap. Each was built from chosen groups, with no dangling bond, by Wooten, Winer and Weaire's bond switching on our own rough springs, at a chosen 2.2 g/cm³, so its chemistry is assumed, and a deposited film has more defects. The learned potential PET-MAD-S 1.6 then relaxed each, with or without a brief anneal, and kept whichever of 50 or more local disturbances lowered it, and r²SCAN+rVV10 relaxed it to zero stress. This record uses 2 of them.", "check_against_measurements": "This film and charge haven't been checked. In the method's main check, which it missed, singly charged ions' barriers in SiO₂ and As₂Se₃ were about a quarter too low. Six looser comparisons were from 56% too low to 31% too high, and four disputed or doubtful measurements were missed by factors of 2 to 9.", "known_errors": "Cells' barriers scatter by a median 21% of their mean. A missed chain leaves a barrier too high, and a missed site too low. Searched twice as hard from another seed, 11 barriers under 2.8 eV moved by a mean of 7% (37% at worst). Higher ones are usually too high: 11 moved by a mean of 12% (39% at worst), mostly downwards. The RPA, at r²SCAN's structures, differed from 113 full shells' barriers by a mean of 4%, and VASP's r²SCAN from 14 barriers by 1%. In cells four times as large, 9 barriers at charge +1 moved by a mean of 1.4%, and 3 other saddles weren't found again. Real films have rarer and deeper traps, and other defects, than a few small cells do.", "film_alone": {"atoms_in_a_cell": {"Si": 36, "O": 72}, "density_g_per_cm3": 2.27, "r²SCAN_permittivity_at_Γ_as_a_median_of_three_cells": {"static": 3.81, "optical": 2.13}, "gap_at_Γ_eV": {"r²SCAN": 6.45, "r²SCAN+rVV10": 6.32, "PBEsol": 5.72, "HSE06": 7.55, "DD-PBE0": 10.63}}, "definitions": "A cell's barrier is the highest top on the lowest chain of hops found that takes the guest from its lowest site to a site at least 10 Å away, and counts from the lowest site. The search, in r²SCAN, pulled the guest from the low sites in many directions, ran elastic bands between some of them, converged the saddles that mattered, and relaxed to both sides of each. The other methods were run only at the first site and r²SCAN's one or two highest tops, so they can miss their own highest. It's that atom's own barrier, with no field and no other defect. The charge is the whole cell's, and the barrier has no correction for its images. The film's strain energy is that of its atoms as they stand, with the guest taken away, over the untouched film. Its lasting change compares the last site with the first, each emptied and relaxed. Two of the film's atoms count as bonded up to 0.33 Å over their covalent radii's sum, unless both are Si, Ge, B or P and they share two or more N, O or C neighbours. A bond is listed as broken or made only if their distance also changes by over 0.5 Å, and a metal's contacts with metals, Si or Ge aren't listed.", "this_charge's_mean_energy_over_the_stablest_at_mid-gap_eV": {"r²SCAN": 0.0, "HSE06": 0.0}, "mean_barrier_eV": {"r²SCAN": 0.81, "r²SCAN+rVV10": 0.83, "PBEsol": 0.86, "HSE06": 0.81, "DD-PBE0": 0.86}, "methods_spread_percent_of_r²SCAN's": 6, "methods_agree_on_the_cells'_order": true, "rates": {"about": "log₁₀ of the rate a second of such a move, from each method's mean barrier, with an assumed prefactor of 10¹³ a second, no field, and the film and the charge unchanged. An error of 0.2 eV is 1.5 powers of ten at 400 °C.", "100 °C": {"r²SCAN": 2.1, "r²SCAN+rVV10": 1.8, "PBEsol": 1.4, "HSE06": 2.1, "DD-PBE0": 1.4, "r²SCAN's_slowest_and_fastest_cells": [0.7, 3.3]}, "400 °C": {"r²SCAN": 6.9, "r²SCAN+rVV10": 6.8, "PBEsol": 6.6, "HSE06": 6.9, "DD-PBE0": 6.6, "r²SCAN's_slowest_and_fastest_cells": [6.2, 7.6]}}, "by_cell": {"cell 1": {"search": "257 pulls and 10 bands met 78 sites and 23 converged saddles, in 5,635 force calls, of which the last 3,738 gained little or nothing.", "barrier_eV": {"r²SCAN": 0.91, "r²SCAN+rVV10": 0.91, "PBEsol": 0.97, "HSE06": 0.96, "DD-PBE0": 1.04}, "r²SCAN": {"lowest_site": {"film's_bonds_changed": "none", "neighbours_Å": "O 2.05, O 2.06, O 2.09, O 2.22", "guest's_Bader_charge_e": 0.82, "cell's_moment_μB": 2.0, "guest's_Hirshfeld_moment_μB": 1.91, "highest_filled_level": {"over_the_film's_valence_edge_eV": 3.04, "share_on_the_guest": 0.92}, "film's_strain_energy_eV": 0.52, "atoms_within_3.6_Å_of_the_guest_xyz": "O 0.21 1.87 0.82; O 0.60 0.00 -1.98; O -1.92 -0.38 0.73; O -0.30 -2.01 -0.89; Si 0.22 -1.56 -2.34; Si -2.81 0.76 -0.05; O -2.58 0.71 -1.64; Si 0.03 -3.15 0.23; Si 1.63 2.21 1.59; O -0.98 -2.72 1.41; Si -2.37 -1.92 1.16; Si -1.03 2.99 0.85; O -2.38 2.22 0.45; Si 0.73 1.32 -2.95; O 1.59 -2.94 0.57; O 2.89 1.84 0.68; O -0.63 2.19 -2.74"}, "highest_top": {"distance_from_the_lowest_site_Å": 5.7, "film's_bonds_changed_since_then": "none", "neighbours_Å": "O 2.05, O 2.10, O 2.29, O 2.32", "guest's_Bader_charge_e": 0.8, "cell's_moment_μB": 2.0, "guest's_Hirshfeld_moment_μB": 1.9, "highest_filled_level": {"over_the_film's_valence_edge_eV": 2.66, "share_on_the_guest": 0.9}, "lowest_empty_level": {"over_the_film's_valence_edge_eV": 5.06, "share_on_the_guest": 0.51}, "film's_strain_energy_eV": 0.69, "atoms_within_3.6_Å_of_the_guest_xyz": "O 1.73 0.65 0.88; O -1.95 -0.71 0.32; O 1.51 -1.71 0.14; O -1.15 -0.36 -1.99; O -1.01 0.90 2.16; Si -1.69 -1.58 -1.06; Si 2.56 -0.77 0.94; Si -2.27 -0.04 1.81; O -0.57 -2.73 -0.94; Si 1.77 2.29 0.60; O 0.41 2.90 1.24; O 1.70 2.53 -0.98; O 1.56 0.55 -2.76; Si 0.93 -3.13 -0.46; O -0.45 2.10 -2.53; Si 1.17 2.09 -2.43; Si -1.46 0.91 -2.97; Si -0.50 2.42 2.51"}, "hops": [{"top_eV": 0.62, "neighbours_at_the_top_Å": "O 1.91, O 1.95, O 2.48", "next_site_eV": 0.2, "neighbours_there_Å": "O 2.12, O 2.13, O 2.25, O 2.37", "guest_moves_Å": 2.9, "film's_largest_move_Å": 0.3, "lesser_sites_passed": 1}, {"top_eV": 0.91, "neighbours_at_the_top_Å": "O 2.05, O 2.10, O 2.29, O 2.32", "next_site_eV": 0.68, "neighbours_there_Å": "O 2.08, O 2.11, O 2.21, O 2.22", "guest_moves_Å": 4.7, "film's_largest_move_Å": 0.5, "lesser_sites_passed": 3}, {"top_eV": 0.79, "neighbours_at_the_top_Å": "O 1.98, O 2.10, O 2.17, O 2.50", "next_site_eV": 0.58, "neighbours_there_Å": "O 1.98, O 2.04, O 2.15, O 2.31", "guest_moves_Å": 2.0, "film's_largest_move_Å": 0.6, "lesser_sites_passed": 1}, {"top_eV": 0.86, "neighbours_at_the_top_Å": "O 2.07, O 2.07, O 2.42", "next_site_eV": 0.62, "neighbours_there_Å": "O 1.99, O 2.04, O 2.19, O 2.27", "guest_moves_Å": 2.7, "film's_largest_move_Å": 0.3, "lesser_sites_passed": 1}], "film's_bonds_changed_at_the_end": "none", "lasting_change_in_the_film_eV": 0.0}}, "cell 2": {"search": "195 pulls and 16 bands met 68 sites and 16 converged saddles, in 4,824 force calls, of which the last 3,885 gained little or nothing.", "barrier_eV": {"r²SCAN": 0.72, "r²SCAN+rVV10": 0.74, "PBEsol": 0.74, "HSE06": 0.65, "DD-PBE0": 0.68}, "r²SCAN": {"lowest_site": {"film's_bonds_changed": "none", "neighbours_Å": "O 2.18, O 2.20, O 2.24, O 2.28, O 2.39", "guest's_Bader_charge_e": 0.82, "cell's_moment_μB": 2.0, "guest's_Hirshfeld_moment_μB": 1.91, "highest_filled_level": {"over_the_film's_valence_edge_eV": 3.05, "share_on_the_guest": 0.92}, "film's_strain_energy_eV": 0.56, "atoms_within_3.6_Å_of_the_guest_xyz": "O 1.69 -1.13 -0.80; O -0.33 0.14 2.17; O 1.29 1.83 0.02; O -2.07 0.77 0.56; O -0.67 -2.00 -1.13; Si 0.82 -2.53 -0.70; Si -1.95 0.46 2.17; Si 0.23 3.06 0.12; O -1.03 2.78 -0.84; Si 2.74 -0.09 -1.57; O 0.65 -3.03 0.83; Si -2.42 2.10 -0.33; O 1.91 0.95 -2.52; O -0.23 2.96 1.65; Si 0.60 -0.60 3.31; Si 2.90 2.03 0.35"}, "highest_top": {"distance_from_the_lowest_site_Å": 5.5, "film's_bonds_changed_since_then": "none", "neighbours_Å": "O 1.89, O 1.91", "guest's_Bader_charge_e": 0.79, "cell's_moment_μB": 2.0, "guest's_Hirshfeld_moment_μB": 1.92, "highest_filled_level": {"over_the_film's_valence_edge_eV": 2.21, "share_on_the_guest": 0.91}, "lowest_empty_level": {"over_the_film's_valence_edge_eV": 4.59, "share_on_the_guest": 0.46}, "film's_strain_energy_eV": 0.72, "atoms_within_3.6_Å_of_the_guest_xyz": "O -1.83 -0.22 0.44; O 1.22 -1.13 -0.93; Si 2.16 -0.14 -1.87; O 1.11 0.91 -2.47; O -1.54 -1.82 -1.70; Si -2.65 -1.13 -0.73; Si -2.50 1.07 1.26; O 0.32 -2.96 0.70; Si 1.35 -2.71 -0.49; O -1.98 2.47 0.61; O 3.05 0.68 -0.85"}, "hops": [{"top_eV": 0.5, "neighbours_at_the_top_Å": "O 2.00, O 2.02, O 2.28", "next_site_eV": 0.32, "neighbours_there_Å": "O 1.99, O 2.11, O 2.16, O 2.46", "guest_moves_Å": 2.9, "film's_largest_move_Å": 0.3, "lesser_sites_passed": 1}, {"top_eV": 0.57, "neighbours_at_the_top_Å": "O 1.96, O 1.96, O 2.19", "next_site_eV": 0.31, "neighbours_there_Å": "O 1.93, O 2.00, O 2.14", "guest_moves_Å": 2.4, "film's_largest_move_Å": 0.3, "lesser_sites_passed": 1}, {"top_eV": 0.72, "neighbours_at_the_top_Å": "O 1.89, O 1.91", "next_site_eV": 0.2, "neighbours_there_Å": "O 1.96, O 1.99, O 2.34", "guest_moves_Å": 5.8, "film's_largest_move_Å": 0.2, "lesser_sites_passed": 2}, {"top_eV": 0.36, "neighbours_at_the_top_Å": "O 2.08, O 2.11, O 2.27", "next_site_eV": 0.23, "neighbours_there_Å": "O 2.14, O 2.17, O 2.19, O 2.24", "guest_moves_Å": 1.5, "film's_largest_move_Å": 0.2}, {"top_eV": 0.51, "neighbours_at_the_top_Å": "O 2.13, O 2.21, O 2.33, O 2.33, O 2.37", "next_site_eV": 0.19, "neighbours_there_Å": "O 1.95, O 2.01, O 2.17, O 2.33", "guest_moves_Å": 3.1, "film's_largest_move_Å": 0.2, "lesser_sites_passed": 1}], "film's_bonds_changed_at_the_end": "none", "lasting_change_in_the_film_eV": 0.0}}}, "run_times": ["further relaxations at one charge, in r²SCAN at the searches' cutoff, in our DFT code, 2 runs (109 atoms): 149 to 157 s each on one H100.", "a stretch of the search for hops, in r²SCAN at the searches' cutoff, in our DFT code, 2 runs (109 atoms): 1,891 to 2,449 s each on one H100.", "single points in r²SCAN, with the search for lower states, in our DFT code, 6 runs (108 to 109 atoms): 175 to 2,372 s each on 8 vCPUs (AMD EPYC, AMD EPYC 9755, Intel Xeon).", "single points in r²SCAN, then r²SCAN+rVV10, then PBEsol, with the search for lower states, in our DFT code, 6 runs (109 atoms): 269 to 744 s each on 8 vCPUs (AMD EPYC, AMD EPYC 9755, Intel Xeon).", "single points in HSE06, then DD-PBE0, with the search for lower states, in our DFT code (109 atoms): 1,522 s on 16 vCPUs (Intel Xeon).", "single points in HSE06, then DD-PBE0, with the search for lower states, in our DFT code, 5 runs (109 atoms): 38 to 59 s each on one H100.", "relaxations of the film with the guest taken out, in r²SCAN at the searches' cutoff, in our DFT code, 2 runs (108 atoms): 104 to 324 s each on 4 vCPUs (AMD EPYC 9755, Intel Xeon).", "bands that could complete a lower chain, in r²SCAN at the searches' cutoff, in our DFT code (109 atoms): 143 s on one H100."]}